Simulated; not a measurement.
{"formula": "Zn2Te3O8", "space_group": "C2/c", "property": "Seebeck coefficient against doping and temperature", "of": {"carriers": "electrons"}, "method": {"name": "Boltzmann equation at a constant relaxation time, on r²SCAN's bands with spin–orbit coupling", "program": "The DFT code and BoltzTraP2 26.3.1", "known_error": "In our only tests with gaps over 1 eV in r²SCAN, on three oxides and TiCoSb, whose gaps reach 2.2 eV, it fell short of all 14 measured coefficients, typically by a third. Our checks add no k-points between the lines that a note describes, so a value can occasionally be off by several times what they show, above all where many bands cross near an edge, as in a supercell."}, "notes": ["Each mass is that of one parabolic band with as many electrons and the same conductivity or Seebeck coefficient.", "The values without an axis are for grains of all orientations side by side. In so low a symmetry the axes are the conductivity's principal ones, which are found anew at each doping and temperature.", "While one sign of carrier conducts, the coefficient depends on how the relaxation time changes with energy, and not on its length. The second set of values has scattering in proportion to the density of states, which in doped crystals missed measurements by more, nearly always falling short, and sometimes had the wrong sign.", "The highest power factor is sought among the dopings of 10¹⁷ to 10²¹ per cm³ that give the coefficient the carriers' own sign, and leave the Fermi level within 0.5 eV of the gap.", "Doping only moves the Fermi level in the static crystal's bands, which is crude at 10²¹ per cm³. Phonon drag and polarons are left out, and whether the crystal can be so doped or so heated isn't calculated.", "The remaining notes are on the crystal's structure and ground state.", "The gap in r²SCAN is typically 20 to 30% too narrow, by our tests."], "structure": {"cell": {"a": 12.696, "b": 5.192, "c": 11.833, "beta": 99.71}, "sites": [["Zn", "8f", 0.2275, 0.2197, 0.3427], ["Te", "4e", 0, 0.8664, 0.25], ["Te", "8f", 0.1368, 0.2035, 0.0534], ["O", "8f", 0.0815, 0.0908, 0.3545], ["O", "8f", 0.1133, 0.1037, 0.6411], ["O", "8f", 0.1971, 0.388, 0.1863], ["O", "8f", 0.2355, 0.5179, 0.4624]], "relaxed_in": "r²SCAN", "starting_structure": "a measured one from the Crystallography Open Database"}, "values": {"net_doping_per_cm3": [1e+18, 1e+19, 1e+20, 1e+21], "seebeck_coefficient_microvolt_per_K": {"300 K": [-685, -487, -290, -97], "600 K": [-738, -540, -341, -142], "900 K": [-766, -567, -369, -169]}, "seebeck_coefficient_with_scattering_by_density_of_states_microvolt_per_K": {"300 K": [-662, -464, -269, -91], "600 K": [-734, -535, -338, -146], "900 K": [-768, -570, -372, -175]}, "seebeck_coefficient_by_axis_microvolt_per_K": {"best conducting": {"300 K": [-685, -486, -289, -94], "600 K": [-734, -536, -337, -138], "900 K": [-761, -563, -364, -164]}, "second": {"300 K": [null, null, null, -98], "600 K": [-754, -556, -358, -162], "900 K": [-786, -587, -389, -190]}, "third": {"300 K": [-688, -490, -294, -111], "600 K": [null, null, null, -138], "900 K": [-764, -566, -367, -165]}}, "conductivity_over_relaxation_time_1e18_per_ohm_m_s": {"300 K": [0.017, 0.17, 1.7, 15], "600 K": [0.014, 0.14, 1.3, 12], "900 K": [0.011, 0.11, 1.1, 10]}, "conductivity_over_relaxation_time_by_axis_1e18_per_ohm_m_s": {"best conducting": {"300 K": [0.037, 0.37, 3.7, 31], "600 K": [0.029, 0.29, 2.8, 25], "900 K": [0.023, 0.23, 2.3, 21]}, "second": {"300 K": [null, null, null, 6.2], "600 K": [0.0062, 0.062, 0.62, 5.8], "900 K": [0.0057, 0.057, 0.56, 5.4]}, "third": {"300 K": [0.0073, 0.073, 0.72, 6.2], "600 K": [null, null, null, 5.1], "900 K": [0.0049, 0.049, 0.48, 4.3]}}, "fermi_level_above_the_conduction_band_bottom_eV": {"300 K": [-0.15, -0.09, -0.03, 0.06], "600 K": [-0.35, -0.23, -0.11, 0.03], "900 K": [-0.56, -0.38, -0.2, 0.0]}, "conductivity_mass_in_electron_masses": {"300 K": [1.6, 1.6, 1.7, 1.9], "600 K": [2.1, 2.1, 2.1, 2.4], "900 K": [2.5, 2.5, 2.5, 2.8]}, "seebeck_mass_in_electron_masses": {"300 K": [4.4, 4.4, 4.3, 3.5], "600 K": [3.3, 3.3, 3.3, 2.8], "900 K": [2.7, 2.7, 2.7, 2.4]}, "highest_power_factor_over_relaxation_time_1e10_W_per_m_K2_s": {"300 K": 19, "600 K": 26, "900 K": 29}, "doping_at_that_power_factor_per_cm3": {"300 K": 4e+20, "600 K": 6e+20, "900 K": 8e+20}, "seebeck_coefficient_at_that_power_factor_microvolt_per_K": {"300 K": -179, "600 K": -188, "900 K": -189}, "gap_of_these_bands_eV": 3.86}, "ground_state": {"method": "r²SCAN", "program": "dft", "energy_above_hull_meV_per_atom": 0, "magnetic_order": "none"}, "notes_on_the_results": {"notes": ["The bands have a gap of 3.86 eV, against a gap of 3.89 eV without spin–orbit coupling.", "Within 0.3 eV of their bottom, the conduction bands have minima at the zone-boundary point k = (0.5, 0.5, −0.5) (2 valleys) and at the zone-boundary point k = (1, 0, −0.5) (one valley, 0.07 eV higher). Here k is in the reciprocal axes of the conventional cell. Valleys with a barrier of under 15 meV between them count as one. Where two bands cross, the interpolation can make the crossing look like a valley.", "The sums count the calculated bands' states within 1.2 eV of the band edges, with BoltzTraP2's limit on the Fermi function's argument (fd._FD_XMAX) set to 60. For the second set, our script finds the mean squared velocity at each energy in bins of 0.005 meV, on up to eight randomly shifted k-meshes.", "BoltzTraP2 interpolated the bands from 2,176 k-points that symmetry leaves distinct, and misses further points near the edges by about 1 meV. The crystal's lattice planes lie up to 11.7 Å apart, so each k-point near a band edge was put on a line of 16 across the zone, at right angles to those planes. As a check, the sums were repeated with lines of half as many, and with a Fourier series that is smoother from one line to the next, each time with other random shifts. That changes the given tables of Seebeck coefficients and conductivities by 5% or less, with a coefficient's size taken as at least 86 μV/K and at most 500. Any that it changes by over 5%, or doesn't give, is null, as is an axis's coefficient wherever its conductivity is. So is any mass or power factor that rests on one, or itself changes by over 10%, or whose best doping isn't settled."]}, "run_times": {"this_property": ["r²SCAN+SOC single point with band energies, 3 runs (26 atoms, 24 k-points): from 32 s (bands at 32 k-points) to 1.8 min (bands at 154 k-points) on 16 vCPUs (AMD EPYC), summing to 3.4 min.", "r²SCAN+SOC single point with band energies, 12 runs (26 atoms, 24 k-points): from 1.8 min to 26 min (both of those: bands at 163 k-points) on 16 vCPUs (Intel Xeon), summing to 54 min.", "BoltzTraP2, band interpolation and Boltzmann transport, 3 runs (26 atoms, 21 bands): from 30 s (1,096 irreducible k-points) to 48 s (2,176 irreducible k-points) on 4 vCPUs (AMD EPYC), summing to 2.1 min.", "BoltzTraP2, band interpolation and search for valleys (26 atoms, 21 bands, 224 irreducible k-points): 3 s on 4 vCPUs (AMD EPYC).", "Together these used 15 vCPU-hours."]}}